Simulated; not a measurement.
{"material": "amorphous SiO₂/largely crystalline HfO₂ with an oxide layer of 75% Lu and 25% Sc", "family": "dipole layers between amorphous silica and largely crystalline hafnia", "design": {"dopant": "Sc", "codopant": "Lu", "share": 75}, "added_cations_1e14_per_cm2": {"Lu": 5.44, "Sc": 1.81}, "method": "Learned potentials made this structure. NEP89 quenched the two films, and PET-MAD relaxed them, and then, with every mass set to 25 u, melted the middle of the stack at 5000 K, held it at 3200 K for 4.5 ps, cooled it to 1400 K in 9 ps and then to 100 K, and relaxed it. r²SCAN at 500 eV (PAW, Γ point, dipole correction) then relaxed it for up to 12 steps, towards 0.12 eV/Å. Atoms tagged 0 stayed where the potentials put them, and those tagged 2 moved as one body. The undoped stacks' and crystalline oxides' values were calculated beforehand in the DFT code, with the same PAW files. A threshold shift is the vacuum step of a blank, which is the same stack with a layer of HfO₂, less this stack's.", "check_against_measurements": "This method missed its check: for six elements, differences between mean shifts were 0.32 V off, where 0.25 was allowed and predicting no change gives 0.44. That supports a large change's direction, and not its size. The other quantities are unchecked. No measured shift was compared for Lu. Measured with Sc alone, in other stacks: −0.05 V for a whole film of its oxide, with fixed charge taken out (Adachi et al., ECS Transactions 11(4), 157, 2007).", "limits": "There is no silicon channel, gate metal or fixed charge, and the layer was put at the interface by hand. The potentials have no explicit long-range electrostatics. PET-MAD's energies favour large dipoles more than r²SCAN's do, so it probably exaggerates differences between layers. The slab's free faces can set its gap. The melt's height is fixed by an assumed volume for each oxide, which the added thickness mostly repeats.", "note": "This is one small glass. Its step scatters from glass to glass by 0.6 to 1.2 V, depending on the layer, so only the mean of many is a prediction. A state's shares are as the DFT code divides it among the atoms, and another division would give other shares.", "zero_of_the_shifts": "The blank only adds HfO₂ to HfO₂, which should shift nothing, yet its vacuum step lies 0.26 ± 0.05 V from that of the stack with no layer, for an unknown cause. So the zero of these shifts is unsure by about that much, and those from the blank were mostly more negative than the measured ones. This layer's mean shift is negative from the blank and positive from the stack with no layer, so the calculation doesn't show which way it moves a threshold.", "threshold_shift_of_all_cells_V": {"mean": -0.256, "standard_error": 0.078, "cells": 124, "mean_from_the_stack_with_no_layer": 0.012}, "r2SCAN": {"vacuum_step_hafnia_less_silica_eV": -1.785, "slab_gap_eV": 4.345, "highest_filled_state_shares": {"Si": 0.02, "O": 0.87, "Hf": 0.0, "Sc": 0.0, "Lu": 0.1}, "lowest_empty_state_shares": {"Si": 0.0, "O": 0.43, "Hf": 0.52, "Sc": 0.01, "Lu": 0.04}, "threshold_shift_V": 0.184, "largest_force_left_eV_per_angstrom": 0.09, "dopants": {"Lu": {"effective_coordination_number": 5.14, "oxygen_bond_angstrom": 2.206, "share_of_its_oxygens_on_Si": 0.5, "share_of_its_oxygens_on_Hf": 0.46}, "Sc": {"effective_coordination_number": 4.57, "oxygen_bond_angstrom": 2.045, "share_of_its_oxygens_on_Si": 0.5, "share_of_its_oxygens_on_Hf": 0.4}}, "Si_O_Si_bridges": 43, "oxygens_on_one_Si": 11, "O_O_bonds": 0}, "structure_from_the_learned_potentials": {"cell_angstrom": [10.5, 10.5, 29.0], "elements": "Si Si Si Si O Si O O O O O O O O Si O Si O O O O Si Si O Si O Si Si O Si O Si O O Si O O Si Si O Si O O O Si O Si O O O O O O O O Si O O O Si O O O O O O Si O O O Si O O O O Hf Hf Hf O O Hf O Hf O Hf O O Hf O O Hf Hf O O Hf Hf O O Hf Hf O O O O Hf O O Hf O Hf O O Hf O O O O O O O Hf O O O O Hf Hf O O O O O Hf Hf O O O O O O O O Hf Hf Sc O O Lu Sc Lu O O Lu O O O Lu O O O Lu O O Lu", "tags": "10110101010010101001100110010000001010010001110011011111001011010101111012222222211112211112212111111122111221212121221211121121221112221212222211111111111111111111", "positions_angstrom": [[5.51, 2.106, 11.807], [0.029, 0.477, 6.285], [2.755, 1.4, 12.728], [1.286, 1.026, 9.885], [0.359, 4.674, 5.646], [9.146, 2.304, 10.923], [9.82, 3.483, 7.668], [8.152, 1.094, 11.406], [0.684, 6.24, 7.855], [6.559, 2.814, 12.784], [0.181, 1.954, 5.633], [3.672, 9.9, 7.937], [9.511, 7.429, 10.348], [10.15, 7.222, 5.657], [4.544, 3.926, 9.556], [7.643, 7.976, 5.735], [10.213, 6.301, 9.283], [6.54, 6.491, 7.533], [8.519, 3.264, 5.365], [5.849, 0.496, 11.797], [1.951, 8.184, 12.542], [5.299, 6.483, 8.545], [2.772, 0.63, 7.336], [1.769, 2.146, 13.748], [7.165, 10.332, 10.657], [7.267, 3.893, 7.587], [9.726, 9.904, 8.806], [2.198, 5.35, 10.936], [4.418, 3.445, 8.036], [9.18, 8.419, 6.161], [9.658, 9.838, 5.486], [4.358, 3.107, 6.466], [4.987, 6.878, 5.454], [2.139, 1.494, 8.564], [6.686, 6.336, 13.606], [1.559, 10.446, 6.493], [4.434, 8.024, 12.61], [0.732, 6.16, 6.225], [6.57, 6.749, 5.944], [5.194, 7.952, 9.162], [3.713, 6.039, 6.117], [9.44, 8.628, 7.78], [3.912, 6.239, 7.721], [5.318, 2.751, 10.358], [4.6, 9.45, 9.224], [3.055, 6.73, 10.798], [8.556, 4.02, 8.542], [9.779, 0.637, 7.73], [4.107, 2.358, 12.64], [7.332, 8.897, 11.477], [2.232, 6.563, 5.724], [10.496, 1.964, 10.126], [5.43, 5.293, 9.631], [5.914, 10.356, 9.503], [8.311, 3.26, 9.933], [8.534, 7.732, 11.683], [7.074, 5.351, 5.294], [8.817, 5.601, 8.865], [9.56, 2.954, 12.355], [9.993, 3.36, 6.056], [0.714, 5.478, 10.29], [2.168, 1.216, 11.219], [3.708, 4.437, 5.769], [0.635, 10.018, 9.638], [3.584, 1.677, 6.377], [7.6, 6.444, 12.255], [7.146, 3.866, 5.962], [3.074, 4.197, 10.195], [3.518, 9.375, 10.461], [8.377, 10.085, 9.58], [3.211, 8.209, 11.529], [5.812, 2.971, 5.732], [9.135, 0.255, 17.718], [0.726, 6.734, 23.653], [7.729, 6.733, 23.646], [4.229, 0.114, 22.175], [5.978, 2.779, 23.276], [7.728, 0.116, 22.177], [5.978, 4.25, 21.883], [9.48, 6.778, 21.69], [9.477, 2.779, 23.282], [4.251, 0.836, 19.91], [4.318, 0.613, 16.625], [6.046, 0.923, 17.84], [4.151, 4.257, 17.954], [5.98, 6.777, 21.69], [9.479, 4.25, 21.892], [6.17, 6.29, 19.536], [2.06, 4.98, 12.537], [6.656, 8.078, 18.977], [9.455, 1.125, 19.525], [7.729, 5.364, 22.173], [7.724, 3.927, 23.703], [0.624, 5.369, 19.98], [0.729, 5.366, 22.178], [9.461, 4.297, 19.304], [5.461, 9.186, 16.825], [7.977, 8.377, 16.631], [6.237, 7.327, 16.302], [2.418, 1.543, 19.468], [5.63, 3.669, 19.141], [0.043, 2.582, 18.627], [2.475, 1.53, 21.693], [2.477, 9.502, 21.892], [8.838, 4.428, 15.667], [7.607, 0.166, 19.938], [0.771, 0.392, 20.059], [0.726, 0.117, 22.179], [5.98, 1.527, 21.693], [7.236, 9.721, 17.993], [2.474, 6.781, 21.695], [5.082, 1.0, 14.889], [4.228, 5.365, 22.174], [4.199, 5.8, 19.986], [4.23, 6.731, 23.649], [3.055, 9.628, 15.872], [9.477, 9.501, 21.887], [4.229, 3.924, 23.701], [2.389, 1.062, 17.493], [5.979, 9.499, 21.886], [6.159, 1.88, 19.63], [7.306, 3.146, 15.252], [2.804, 5.798, 17.63], [0.728, 1.484, 23.654], [5.74, 5.831, 17.6], [2.298, 6.411, 19.508], [2.478, 2.778, 23.279], [8.13, 2.714, 19.615], [7.727, 9.175, 23.703], [0.725, 9.176, 23.704], [9.156, 4.935, 17.526], [4.343, 6.938, 15.592], [2.88, 7.765, 16.689], [2.477, 8.029, 23.28], [4.229, 9.174, 23.703], [0.728, 3.927, 23.706], [0.13, 10.116, 15.102], [7.728, 1.484, 23.652], [7.436, 5.866, 15.042], [4.227, 1.482, 23.648], [2.478, 4.251, 21.89], [9.478, 1.53, 21.696], [5.979, 8.027, 23.276], [9.477, 8.028, 23.276], [0.557, 3.736, 13.474], [6.507, 7.884, 14.234], [9.881, 2.601, 15.244], [8.867, 8.935, 14.738], [1.759, 9.324, 14.23], [5.523, 9.768, 13.571], [3.196, 10.45, 13.261], [7.845, 5.4, 20.05], [5.336, 3.229, 14.583], [4.3, 2.945, 16.495], [2.82, 3.412, 19.133], [9.442, 8.205, 12.903], [3.291, 6.506, 13.704], [5.331, 5.404, 13.57], [1.786, 7.44, 15.114], [7.568, 10.425, 14.219], [0.314, 1.178, 16.546], [2.22, 8.111, 18.602], [10.212, 5.122, 14.495], [8.224, 1.843, 13.8]]}, "structure_after_r2SCAN": {"cell_angstrom": [10.5, 10.5, 29.0], "elements": "Si Si Si Si O Si O O O O O O O O Si O Si O O O O Si Si O Si O Si Si O Si O Si O O Si O O Si Si O Si O O O Si O Si O O O O O O O O Si O O O Si O O O O O O Si O O O Si O O O O Hf Hf Hf O O Hf O Hf O Hf O O Hf O O Hf Hf O O Hf Hf O O Hf Hf O O O O Hf O O Hf O Hf O O Hf O O O O O O O Hf O O O O Hf Hf O O O O O Hf Hf O O O O O O O O Hf Hf Sc O O Lu Sc Lu O O Lu O O O Lu O O O Lu O O Lu", "tags": "10110101010010101001100110010000001010010001110011011111001011010101111012222222211112211112212111111122111221212121221211121121221112221212222211111111111111111111", "positions_angstrom": [[5.534, 2.124, 11.77], [0.029, 0.477, 6.285], [2.781, 1.438, 12.703], [1.281, 1.035, 9.877], [0.359, 4.674, 5.646], [9.158, 2.31, 10.903], [9.82, 3.483, 7.668], [8.185, 1.088, 11.396], [0.684, 6.24, 7.855], [6.589, 2.833, 12.738], [0.181, 1.954, 5.633], [3.672, 9.9, 7.937], [9.532, 7.454, 10.303], [10.15, 7.222, 5.657], [4.552, 3.933, 9.545], [7.643, 7.976, 5.735], [10.22, 6.298, 9.27], [6.54, 6.491, 7.533], [8.519, 3.264, 5.365], [5.869, 0.514, 11.77], [1.978, 8.199, 12.506], [5.299, 6.483, 8.545], [2.772, 0.63, 7.336], [1.806, 2.173, 13.745], [7.17, 10.343, 10.636], [7.267, 3.893, 7.587], [9.726, 9.904, 8.806], [2.212, 5.366, 10.911], [4.418, 3.445, 8.036], [9.18, 8.419, 6.161], [9.658, 9.838, 5.486], [4.358, 3.107, 6.466], [4.987, 6.878, 5.454], [2.139, 1.494, 8.564], [6.719, 6.371, 13.551], [1.559, 10.446, 6.493], [4.459, 8.044, 12.562], [0.732, 6.16, 6.225], [6.57, 6.749, 5.944], [5.194, 7.955, 9.162], [3.713, 6.039, 6.117], [9.44, 8.628, 7.78], [3.912, 6.239, 7.721], [5.341, 2.751, 10.319], [4.613, 9.458, 9.21], [3.057, 6.75, 10.75], [8.556, 4.02, 8.542], [9.779, 0.637, 7.73], [4.128, 2.395, 12.592], [7.344, 8.904, 11.446], [2.232, 6.563, 5.724], [10.496, 1.98, 10.09], [5.434, 5.299, 9.633], [5.922, 10.365, 9.481], [8.303, 3.261, 9.931], [8.56, 7.752, 11.638], [7.074, 5.351, 5.294], [8.817, 5.601, 8.865], [9.594, 2.965, 12.326], [9.993, 3.36, 6.056], [0.717, 5.474, 10.286], [2.154, 1.246, 11.215], [3.708, 4.437, 5.769], [0.629, 10.025, 9.651], [3.584, 1.677, 6.377], [7.642, 6.457, 12.212], [7.146, 3.866, 5.962], [3.083, 4.201, 10.189], [3.525, 9.403, 10.44], [8.373, 10.103, 9.555], [3.228, 8.222, 11.488], [5.812, 2.971, 5.732], [9.19, 0.33, 17.611], [0.773, 6.812, 23.551], [7.776, 6.811, 23.544], [4.276, 0.193, 22.073], [6.025, 2.857, 23.174], [7.775, 0.195, 22.075], [6.025, 4.328, 21.781], [9.528, 6.856, 21.588], [9.524, 2.857, 23.18], [4.297, 0.903, 19.804], [4.367, 0.669, 16.55], [6.109, 0.999, 17.739], [4.188, 4.332, 17.881], [6.027, 6.855, 21.588], [9.526, 4.328, 21.79], [6.213, 6.357, 19.444], [2.093, 5.012, 12.518], [6.67, 8.137, 18.85], [9.505, 1.194, 19.423], [7.776, 5.442, 22.071], [7.771, 4.005, 23.601], [0.661, 5.442, 19.886], [0.776, 5.444, 22.076], [9.506, 4.365, 19.221], [5.532, 9.274, 16.703], [8.034, 8.419, 16.559], [6.28, 7.385, 16.238], [2.462, 1.613, 19.377], [5.674, 3.733, 19.054], [0.098, 2.651, 18.547], [2.522, 1.608, 21.591], [2.524, 9.581, 21.79], [8.863, 4.477, 15.611], [7.658, 0.221, 19.833], [0.815, 0.459, 19.965], [0.773, 0.195, 22.077], [6.027, 1.605, 21.591], [7.292, 9.793, 17.889], [2.522, 6.859, 21.593], [5.109, 1.071, 14.825], [4.275, 5.443, 22.072], [4.242, 5.871, 19.885], [4.277, 6.81, 23.547], [3.097, 9.678, 15.796], [9.524, 9.579, 21.785], [4.276, 4.002, 23.599], [2.448, 1.136, 17.407], [6.026, 9.577, 21.784], [6.215, 1.95, 19.524], [7.331, 3.188, 15.212], [2.837, 5.87, 17.554], [0.775, 1.562, 23.552], [5.777, 5.889, 17.517], [2.333, 6.487, 19.423], [2.525, 2.857, 23.177], [8.174, 2.774, 19.534], [7.774, 9.253, 23.601], [0.772, 9.255, 23.602], [9.194, 5.015, 17.455], [4.373, 7.023, 15.537], [2.893, 7.825, 16.619], [2.524, 8.107, 23.178], [4.276, 9.252, 23.601], [0.776, 4.005, 23.604], [0.16, 10.188, 15.011], [7.776, 1.562, 23.55], [7.467, 5.9, 14.984], [4.274, 1.56, 23.546], [2.525, 4.329, 21.788], [9.525, 1.608, 21.594], [6.026, 8.105, 23.174], [9.524, 8.106, 23.174], [0.585, 3.776, 13.433], [6.537, 7.912, 14.175], [9.906, 2.664, 15.18], [8.916, 8.981, 14.676], [1.792, 9.37, 14.164], [5.536, 9.799, 13.545], [3.243, 10.486, 13.214], [7.893, 5.474, 19.95], [5.37, 3.29, 14.524], [4.322, 3.034, 16.415], [2.866, 3.48, 19.05], [9.478, 8.243, 12.842], [3.324, 6.54, 13.665], [5.36, 5.447, 13.526], [1.793, 7.491, 15.067], [7.589, 10.457, 14.183], [0.374, 1.248, 16.444], [2.249, 8.186, 18.535], [10.23, 5.168, 14.436], [8.258, 1.871, 13.773]]}, "run_times": ["melt and quench of 2 cells with the learned potential PET-MAD, 64 runs (164 atoms): 2,024 to 5,140 s each on 4 vCPUs (AMD EPYC, Intel Xeon).", "r²SCAN relaxation, 128 runs (164 atoms): 130 to 1,020 s each on 16 vCPUs (AMD EPYC, Intel Xeon).", "HSE06 single point, 4 runs (164 atoms): 425 to 596 s each on 16 vCPUs (AMD EPYC)."]}